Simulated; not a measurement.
{"formula": "Mg", "space_group": "P6_3/mmc", "property": "the optical frequencies, with the atoms that move in each", "method": {"name": "lattice dynamics at Γ, starting from the crystal as relaxed in r²SCAN+rVV10", "program": "our DFT code", "run_in": "r²SCAN+rVV10", "as_run": ["Our DFT code calculated the vibrations at Γ from displacements in r²SCAN+rVV10, for the relaxed crystal."], "in_general": "The harmonic frequencies at the zone centre of the primitive cell are calculated in the ground state's own method and magnetic order, for a metal or an insulator. They leave out the longitudinal shift, anharmonicity and the rest of the zone, so they can't show that a crystal is stable. Against 15 or more crystals' measurements, r²SCAN's and HSE06's highest frequency was typically 2 or 3% off, more if soft. Our DFT code gives the force constants, or VASP the forces on displaced atoms, from which our own scripts take them. The scripts impose the crystal's symmetry and the acoustic sum rule, and find the modes."}, "notes": ["Our DFT code calculated the vibrations at Γ from displacements in r²SCAN+rVV10, for the relaxed crystal."], "values": {"lowest_optical_vibration_at_Γ_in_cm⁻¹": 135, "highest_vibration_at_Γ_without_the_longitudinal_shift_in_cm⁻¹": 266}, "structure": {"cell": {"a": 3.175, "c": 5.147}, "sites": [["Mg", "2c", "1/3", "2/3", 0.25]], "relaxed_in": "r²SCAN+rVV10", "starting_structure": "a measured one from the Crystallography Open Database"}, "notes_on_the_results": {"notes": ["Optical vibrations at Γ in cm⁻¹: 135 (×2), 266.", "The root mean square of all the frequencies at Γ, with the three acoustic ones as zero, is 134 cm⁻¹."]}, "run_times": {"this_calculation": ["Our DFT code, r²SCAN+rVV10 finite-difference Γ-point phonons with their ground state (2 atoms, 5,733 k-points): 18 s on 16 vCPUs (AMD EPYC)."]}}